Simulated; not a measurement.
{"formula": "Ga2S3", "space_group": "Imm2", "property": "band gap", "method": {"name": "HSE06, without phonons or spin–orbit coupling, but for the values that name the coupling", "program": "dft", "known_error": "In our tests on 150 semiconductors to which it gave 1 to 4 eV, HSE06 missed the measured gap by 0.3 eV on average, and was up to about 1 eV too narrow in ionic ones."}, "notes": ["Coordinates of k are in the reciprocal axes of the conventional cell."], "structure": {"cell": {"a": 3.677, "b": 11.135, "c": 5.365}, "sites": [["Ga", "4d", 0, 0.1593, 0], ["S", "2a", 0, 0, 0.2434], ["S", "4d", 0, 0.3338, 0.2358]], "relaxed_in": "r²SCAN", "starting_structure": "a calculated one from the Alexandria database"}, "values": {"band_gap_eV": 2.59, "gap_type": "indirect", "valence_top_at": "zone-boundary point k = (0, 1, 0)", "conduction_bottom_at": "Γ", "least_direct_gap_eV": 2.72, "least_direct_gap_at": "Γ", "band_gap_with_spin_orbit_eV": 2.59}, "measured": ["Measured on Ga2S3 (Cc): band gap 3.2 eV.", "Measured on Ga2S3 (monoclinic, Cc): band gap 3.05 eV (single crystal, 300 K, thermoreflectance).", "Measured on Ga2S3 (Cc): band gap 2.8 eV.", "Measured on Ga2S3 (α, monoclinic, Cc): optical gap 3.44 eV."], "ground_state": {"method": "r²SCAN", "program": "dft", "energy_above_hull_meV_per_atom": 0, "band_gap_eV": 1.95, "magnetic_order": "none"}, "notes_on_the_results": {"notes": ["Spin–orbit coupling doesn't change the gap in r²SCAN on this structure, and so is taken not to change HSE06's."]}, "run_times": {"this_property": ["HSE06 single point with band energies (5 atoms, 72 k-points, bands at 2 k-points): 24 s on 16 vCPUs (AMD EPYC).", "r²SCAN+SOC single point with band energies (5 atoms, 72 k-points, with a search for the band edges): 29 s on 16 vCPUs (AMD EPYC).", "Together these used 14 vCPU-minutes.", "Of these, the runs added for a study of the band edges with spin–orbit coupling used 7.7 vCPU-minutes."]}}